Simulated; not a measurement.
{"formula": "CuCrZrS4", "space_group": "Imma", "property": "orbital make-up of the electronic states", "method": {"name": "r²SCAN, with Löwdin's projections of the states", "program": "our DFT code", "known_error": "In our tests on 61 crystals, our DFT code and VASP agreed within 0.05 eV on a centre and 1 point on a share nine times in ten, but another choice of orbitals often changes a share by 10 to 60% of itself, and typically moves a centre by 0.1 eV, or by 0.3 for an early metal's d and 0.7 for a metal's p."}, "notes": ["Our DFT code projects the states on free atoms' orbitals, made orthogonal by Löwdin's method, and our own script averages over energy, so counts and shares are approximate.", "A shell's centre is the mean energy of the middle 80% of its filled states, over all its element's atoms, and its marks are the means around their 10% and 90% points. Its count includes its share of the bonds, so a formally empty shell has one too.", "The shares of the highest filled and the lowest empty state are means over any states that are degenerate with them. Those within 0.3 eV can differ, since a flatter band nearby can outweigh that state.", "The rest of the states lies in shells that aren't named, such as most elements' outer s, or in no orbital, as between the atoms. Most metals' empty p shells aren't projected on, so their neighbours' counts and shares take in part of that weight.", "The remaining notes are on the crystal's structure and ground state.", "r²SCAN can choose the wrong magnetic order, or give one to a crystal that really has none."], "caution": "The crystal's structure or ground state is in some doubt; see the notes after the results.", "values": {"filled_shells": {"Cu 3d": {"electrons_per_atom": 9.7, "centre_eV": -1.84, "lower_mark_eV": -3.9, "upper_mark_eV": -0.8}, "Cr 3d": {"electrons_per_atom": 4.7, "centre_eV": -2.56, "lower_mark_eV": -5.4, "upper_mark_eV": -1.0}, "Zr 4d": {"electrons_per_atom": 2.6, "centre_eV": null, "lower_mark_eV": null, "upper_mark_eV": -1.2}, "S 3p": {"electrons_per_atom": 4.7, "centre_eV": -3.51, "lower_mark_eV": -5.3, "upper_mark_eV": -1.2}}, "shares_within_0.3_eV_of_the_valence_band_top_percent": {"S 3p": 55, "Cu 3d": 33, "Cr 3d": 5, "Zr 4d": 3, "the rest": 3}, "shares_within_0.3_eV_of_the_conduction_band_bottom_percent": {"Zr 4d": 59, "S 3p": 16, "Cr 3d": 9, "Cu 3d": 6, "the rest": 11}, "shares_of_the_highest_filled_state_percent": {"S 3p": 64, "Cu 3d": 34, "the rest": 3}, "shares_of_the_lowest_empty_state_percent": {"Zr 4d": 67, "Cr 3d": 10, "S 3p": 7, "Cu 3d": 3, "the rest": 13}}, "structure": {"cell": {"a": 7.245, "b": 7.204, "c": 10.112}, "sites": [["Cu", "4e", 0, 0.25, 0.6203], ["Cr", "4a", 0, 0, 0], ["Zr", "4c", 0.25, 0.25, 0.25], ["S", "8h", 0, -0.0006, 0.7581], ["S", "8i", 0.2291, 0.25, 0.9977]], "relaxed_in": "r²SCAN", "starting_structure": "a calculated one from the Materials Project"}, "ground_state": {"method": "r²SCAN", "program": "our DFT code", "energy_above_hull_meV_per_atom": 0, "magnetic_order": "antiferromagnetic"}, "notes_on_the_results": {"notes": ["Part of Zr 4d lies far down, among the s bands, which pull its lower mark down to −11.0 eV, and can pull its centre too, which comes out at −4.12 eV, so neither is given as a value.", "Energies are from the valence-band top, and states are counted down to −12 eV, or −17 for Cr 3d, Zr 4d and S 3p. A shell may have gaps between its marks, so its centre is a mean and needn't be a level. Weight in a distant band can pull a mark far out, and the centre too.", "The remaining notes are on the crystal's structure and ground state.", "Without a U, the gap in r²SCAN of a compound with moments on an open d shell can be several times too narrow."]}, "run_times": {"this_property": ["Our DFT code, r²SCAN single point with density of states (28 atoms, 48 k-points, 384-point k-mesh for the density of states, spin-polarised): 3.0 min on 16 vCPUs (AMD EPYC)."]}}